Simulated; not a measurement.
{"formula": "NaV2O5", "space_group": "Pmmn", "property": "relaxed structure and ground state", "method": {"name": "LDA", "program": "dft", "in_general": "The crystal is relaxed with density functional theory in a plane-wave PAW code, using LDA, the local density approximation, with spin. DFT starts from a learned potential's guess (PET-MAD or PET-OMat) where that lies near the starting structure, and from the starting structure too where the guess goes far. A few collinear magnetic orders are tried wherever a moment survives, and the relaxation keeps the starting symmetry unless such an order lowers it. All this is at 0 K, for perfectly ordered crystals, without zero-point energy, spin–orbit coupling, a Hubbard U or long-range dispersion forces.", "caveats": ["Its PAW files were made for PBE, and in tests two programs' LDA formation energies typically differed by 0.01 eV per atom, and by 0.02 in oxides."]}, "values": {"volume_Å3_per_atom": 11.18, "density_g_per_cm3": 3.8, "formation_energy_eV_per_atom": -2.609, "band_gap_eV": 0.0, "magnetic_order": "none"}, "structure": {"origin_choice": 2, "cell": {"a": 3.557, "b": 11.12, "c": 4.522}, "sites": [["Na", "2a", 0.25, 0.25, 0.1465], ["V", "4e", 0.25, 0.5969, 0.3829], ["O", "2b", 0.25, 0.75, 0.5017], ["O", "4e", 0.25, 0.074, 0.4992], ["O", "4e", 0.25, 0.6129, 0.0298]], "relaxed_in": "LDA", "starting_structure": "a measured one from the Crystallography Open Database", "before_relaxation": {"space_group": "Pmmn", "origin_choice": 2, "cell": {"a": 3.61, "b": 11.311, "c": 4.8}, "sites": [["Na", "2a", 0.25, 0.25, 0.1408], ["V", "4e", 0.25, 0.5979, 0.3922], ["O", "2b", 0.25, 0.75, 0.5195], ["O", "4e", 0.25, 0.073, 0.4877], ["O", "4e", 0.25, 0.6145, 0.058]]}}, "measured": ["Measured at 295 K: a = 3.610 Å, b = 11.311 Å and c = 4.800 Å (Meetsma et al., Acta Crystallographica C, 1998; COD 2007864). The relaxed volume is 8.7% smaller. In the measured cell, the relaxed fractional coordinates put every atom within 0.14 Å of its measured place."], "notes_on_the_results": {"notes": ["Relaxed NaV₂O₅: space group Pmmn, 16 atoms in the primitive cell, 11.18 Å³ per atom, 3.80 g/cm³", "Neighbours: Na has 8 O (2 at 2.39, 4 at 2.47 and 2 at 2.53 Å). V has 5 O at 1.61 to 1.97 Å [VO₅ square pyramid]. O1 has 2 V at 1.78 Å (145° apart) and 2 Na at 2.39 Å. O2 has 3 V (2 at 1.87 and 1 at 1.97 Å) and 1 Na at 2.53 Å. O3 has 1 V at 1.61 Å and 2 Na at 2.47 Å. The shortest V–V distance is 2.99 Å, Na–V 3.25 Å and Na–Na 3.56 Å.", "Formation energy: −2.609 eV per atom, from bcc Na (space group Im-3m), bcc V (space group Im-3m) and O₂ molecules.", "Magnetism: no moments. No lower state came from starting with parallel or opposed spins.", "Band gap (LDA): none, so it is a metal. Its electrons could fill whole bands, but these overlap the next by at least 0.88 eV. The density of states at the Fermi level, averaged over about 0.1 eV, is 0.20 per eV per atom."]}, "run_times": {"this_calculation": ["LDA single point, 13 runs: from 3 s (16 atoms, 100 k-points, light settings) to 72 s (16 atoms, 48 k-points, spin-polarised) on 4 vCPUs (AMD EPYC), summing to 4.2 min.", "LDA single point (32 atoms, 75 k-points, spin-polarised, light settings): 17 s on 16 vCPUs (AMD EPYC).", "LDA relaxation, 3 runs (16 atoms, 216 k-points): from 5 s (2 steps) to 2.3 min (spin-polarised, 9 steps) on 16 vCPUs (AMD EPYC), summing to 3.6 min.", "LDA single point with band energies (16 atoms, 252 k-points, bands at 237 k-points): 16 s on 16 vCPUs (Intel Xeon).", "Together these used 84 vCPU-minutes."]}}